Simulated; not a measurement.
{"formula": "PtP2O6", "space_group": "Pmna", "property": "point defect", "of": {"defect": "interstitial Li"}, "method": {"name": "r²SCAN supercell at one k-point, searched from several starting structures in PBEsol, corrected for its size, and set against HSE06's band edges", "program": "VASP 6.6.1, with our DFT code for the band edges and the permittivity, and pydefect 0.10.1 for the correction"}, "notes": ["Charges from +1 to −1 were calculated, in a supercell of 90 atoms whose images lie 9.7 Å apart. There, at one mean-value k-point, away from Γ, VASP relaxed eight defect structures with PBEsol, and then, with r²SCAN, the best at each charge that the defect held. A relaxation stops, often at its first step in the second functional, once it is predicted to gain under 4 meV more in the first or 8 meV in the second, and that gain is counted. One that runs out of steps may have up to 50 meV left. The size correction (after Kumagai and Oba) uses a static permittivity of 4.2 to 5.4 by axis.", "The band edges are HSE06's, by our DFT code, 4.4 eV apart. Aligned by the mean electrostatic potential, HSE06's valence-band top lies 0.82 eV below r²SCAN's, and its conduction-band bottom 0.76 eV above r²SCAN's, whose gap is 2.81 eV with the supercell's settings. These values leave out spin–orbit coupling, which narrows the ground state's gap by 0.22 eV. Unless it is said below, a deep level stays put while those edges move, so its depth changes by that edge's shift.", "Each charge's spin was chosen at a k-point that splits degenerate levels, and in PBEsol unless another came close there, so a higher one may be the true one. Only its likeliest places were calculated, so a lower one may have been missed. Only the nearest neighbours are listed, so longer bonds may be left out.", "The remaining notes are on the crystal's structure and ground state.", "In our tests on compounds of Rh, Ir, Pd, Pt or Au with oxygen or a halogen, the gap in r²SCAN was typically 30 to 50% narrower than HSE06's, which may itself be too wide.", "With spin–orbit coupling a gap in r²SCAN is usually too narrow, so it needn't be nearer the real one than the gap without."], "caution": "Some of these results are doubtful; see the notes after them.", "structure": {"cell": {"a": 12.47, "b": 4.584, "c": 4.286}, "sites": [["Pt", "2a", 0, 0, 0], ["P", "4f", 0.1723, 0.5, 0], ["O", "4g", 0.25, 0.3531, 0.25], ["O", "8i", 0.114, 0.264, 0.8277]], "relaxed_in": "r²SCAN", "starting_structure": "a guess, made by putting other elements into another crystal's structure, and relaxing or resizing it with learned potentials"}, "values": {"stable_charges": null, "transition_levels": null, "formation_energy_with_fermi_level_at_valence_band_top_eV": null, "formation_energy_with_fermi_level_in_mid_gap_eV": null}, "ground_state": {"method": "r²SCAN", "program": "our DFT code", "energy_above_hull_meV_per_atom": 0, "magnetic_order": "none"}, "notes_on_the_results": {"notes": ["The defect's levels aren't settled, since at a charge of 0 and −1 a run didn't finish or didn't settle.", "The study goes on without counting those runs of the defect, so none of the numbers below is settled. As the Fermi level rises through the gap, the defect's charge goes from +1 to 0, then −1. (+1/0) lies 2.92 eV above the valence-band top and 1.47 eV below the conduction-band bottom. (0/−1) lies 3.38 eV above the valence-band top and 1.01 eV below the conduction-band bottom. A missing state could only deepen the donor level.", "At a charge of +1, it has 4 O at 2.12 to 2.16 Å. At a charge of 0, with one unpaired electron and 78% of the atoms' spin on two Pt, it has 4 O at 2.08 to 2.12 Å. At a charge of −1, with two unpaired electrons and 80% of the atoms' spin on two Pt, it has 4 O at 2.00 to 2.37 Å.", "Formation energy, not settled: 2.38 eV with the Fermi level in mid-gap (0.19 eV at the valence-band top and 2.10 eV at the conduction-band bottom), under the conditions of growth that favour the defect most, with a chemical potential, counted from the element at 0 K, of −4.09 eV for Li, in equilibrium with elemental Pt and solid Li₂PtP₄O₁₂ (structure by analogy).", "At a charge of 0 the defect can capture a hole from the valence-band top, which frees 2.92 eV. Its luminescence isn't settled, since its levels aren't, so these numbers are only for information. The atoms then move, by 1.8 amu^½ Å in mass-weighted distance, and give 0.70 eV to phonons, so the emission peaks at 2.22 eV. Of that relaxation, 0.21 eV is the correction for the cell's size, mostly for the ions' polarisation beyond it. The motion and its forces are only those within the cell. By the forces that set off that motion, the phonons' mean energy is 89 meV, and so the Huang–Rhys factor is 7.8. That makes the band 0.59 eV wide at half its height in the cold, and 0.61 eV at 300 K. The two states' parabolas cross 1.8 eV up, which is the classical barrier to capture without light. Any error in HSE06's gap passes into these energies.", "At a charge of 0 and −1 at least one starting structure didn't settle, or rearranged the whole cell, and is left out. At a charge of −1 the defect has more electrons than its kind usually holds. The extra electrons may be trapped on the host's atoms beside it, and no run shows whether they would be lower if trapped far away."], "on_the_method": {"known_error": "This sort of defect wasn't checked systematically, but donors' levels deeper than 0.1 eV were 0.4 eV from measured ones on average, and anion vacancies' 0.6 eV; formation energies were 0.5 eV off for Schottky and Frenkel pairs, nearly all in halides, and a like calculation of neutral oxygen vacancies was 0.8 eV off."}}, "run_times": {"this_property": ["Our DFT code, r²SCAN single point (18 atoms, 40 k-points): 14 s on 4 vCPUs (Intel Xeon).", "Our DFT code, HSE06 single point with band energies (18 atoms, 36 k-points, bands at 6 k-points): 83 s on 16 vCPUs (AMD EPYC).", "Our DFT code, r²SCAN single point with band energies (18 atoms, 96 k-points, bands at 4 k-points): 17 s on 4 vCPUs (Intel Xeon).", "Our DFT code, r²SCAN DFPT Γ-point phonons, permittivity and Born charges with their ground state (18 atoms, 40 k-points, further k-points of its own for the field's response): 38 s on 16 vCPUs (AMD EPYC).", "pydefect, finite-size charge corrections, 9 runs: 2 to 3 s each on 4 vCPUs (AMD EPYC), summing to 21 s.", "Its runs, timed or not, include those on the perfect crystal, and any on an element, but not those behind its hull of competing phases."]}}